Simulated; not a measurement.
{"formula": "LaAlO3", "space_group": "Cmcm", "property": "lattice thermal conductivity", "of": {"temperature_K": 300}, "method": {"name": "the phonons' Boltzmann equation with three-phonon, four-phonon and isotope scattering, and wave-like tunnelling between branches, on forces from r²SCAN", "program": "The DFT code, phono3py 4.13 and FourPhonon 1.3, with our own scripts for the force constants", "known_error": "In our test of r²SCAN near 300 K on 44 crystals that are bonded in three dimensions, it lay typically 13% above single crystals' measured values and 50% above polycrystals', and one in ten was off by a factor of 2."}, "notes": ["The crystal is taken as perfectly ordered, and any mixing of its elements on one kind of site, as in a solid solution, would usually lower the conductivity, and greatly if their masses differ widely.", "The conductivity is a mean over directions, for the perfect lattice as it is at 0 K, whether or not that survives to this temperature.", "The force constants were fitted to the forces in 48 randomly displaced supercells, with Born charges found by perturbation theory with r²SCAN.", "The strongest bonds set the cubic forces' share, which says little of a loosely held atom.", "The carriers' medians are weighted by the heat that each mode carries, and that of the free path needn't be the product of the other two. These medians follow whichever modes still carry the heat, so more scattering can raise them.", "Branches are counted from the lowest at each wavevector.", "The phonons' mesh has 210 wavevectors, and a listed mode's share of the heat is that of all its equivalent wavevectors together. The modes nearest Γ also stand for the longer waves that the mesh misses, so their shares, and those of the lowest frequencies, depend on the mesh.", "Tunnelling between branches is in the conductivity, and is left out of the shares of the heat and of the medians.", "An element's sites are numbered in the order in which the structure lists them.", "Wavevectors q are in the reciprocal axes of the conventional cell.", "The remaining notes are on the crystal's structure and ground state.", "The gap in r²SCAN is typically 20 to 30% too narrow, by our tests."], "structure": {"cell": {"a": 12.304, "b": 7.095, "c": 10.177}, "sites": [["La", "4a", 0, 0, 0], ["La", "8e", 0.3292, 0, 0], ["Al", "4c", 0, 0.406, 0.25], ["Al", "8g", 0.1289, 0.7944, 0.25], ["O", "4c", 0, 0.9042, 0.25], ["O", "8f", 0, 0.3118, 0.0911], ["O", "8g", 0.1191, 0.5458, 0.25], ["O", "16h", 0.1773, 0.1565, 0.5936]], "relaxed_in": "r²SCAN", "starting_structure": "a calculated one from the Alexandria database"}, "values": {"conductivity_W_per_m_K": 3.9, "conductivity_by_axis_W_per_m_K": {"a": 3.2, "b": 3.6, "c": 4.8}, "isotopically_pure_conductivity_W_per_m_K": 3.9, "conductivity_in_100_nm_grains_W_per_m_K": 2.6, "conductivity_by_axis_within_one_100_nm_grain_W_per_m_K": {"a": 2.2, "b": 2.5, "c": 3.2}, "frequency_below_which_heat_is_carried_in_100_nm_grains_cm-1": {"50%": 67, "90%": 322}, "percent_of_heat_by_the_lowest_three_branches_in_100_nm_grains": 64, "lattice_thermal_diffusivity_mm2_per_s": 1.9, "isochoric_heat_capacity_MJ_per_m3_K": 2.07, "heat_carriers": {"median_free_path_nm": 43, "median_speed_km_per_s": 3.1, "median_lifetime_ps": 11, "percent_of_heat_capacity_that_carries_half_the_heat": 0.54}, "frequency_below_which_heat_is_carried_cm-1": {"50%": 53, "90%": 203}, "percent_of_heat_by_frequency_cm-1": {"0 to 50": 43, "50 to 100": 39, "100 to 150": 5, "150 to 200": 2, "200 to 250": 2, "250 to 300": 1, "300 to 350": 2, "350 to 400": 1, "over 400": 4}, "percent_of_heat_by_branch": {"1": 26, "2": 29, "3": 21, "4": 3, "5": 4, "6": 1, "7 to 90": 17}, "modes_that_carry_the_most_heat": [{"branch": 2, "at": "q = (0, 0, 1/5)", "equivalent_wavevectors": 2, "frequency_cm-1": 27, "speed_km_per_s": 4.0, "lifetime_ps": 68, "percent_of_heat": 4.2}, {"branch": 3, "at": "q = (0, 0, 1/5)", "equivalent_wavevectors": 2, "frequency_cm-1": 44, "speed_km_per_s": 6.7, "lifetime_ps": 20, "percent_of_heat": 3.5}, {"branch": 3, "at": "q = (0, 1/7, 1/5)", "equivalent_wavevectors": 4, "frequency_cm-1": 63, "speed_km_per_s": 6.2, "lifetime_ps": 12, "percent_of_heat": 3.5}, {"branch": 3, "at": "q = (0, 1/7, 0)", "equivalent_wavevectors": 2, "frequency_cm-1": 40, "speed_km_per_s": 5.8, "lifetime_ps": 23, "percent_of_heat": 3.2}, {"branch": 1, "at": "q = (0, 0, 1/5)", "equivalent_wavevectors": 2, "frequency_cm-1": 25, "speed_km_per_s": 3.8, "lifetime_ps": 56, "percent_of_heat": 3.2}, {"branch": 2, "at": "q = (0, 1/7, 0)", "equivalent_wavevectors": 2, "frequency_cm-1": 27, "speed_km_per_s": 3.9, "lifetime_ps": 49, "percent_of_heat": 3.0}, {"branch": 2, "at": "q = (0, 1/7, 1/5)", "equivalent_wavevectors": 4, "frequency_cm-1": 33, "speed_km_per_s": 3.5, "lifetime_ps": 31, "percent_of_heat": 2.7}, {"branch": 2, "at": "q = (1/3, 1/7, 0)", "equivalent_wavevectors": 4, "frequency_cm-1": 44, "speed_km_per_s": 3.6, "lifetime_ps": 22, "percent_of_heat": 2.5}], "heat_capacity_weighted_anharmonic_linewidth_percent_of_frequency": 2.5, "cubic_forces_at_classical_thermal_displacements_percent_of_harmonic": 14, "four_phonon_percent_of_heat_carrying_phonons_scattering": 5, "tunnelling_percent_of_conductivity": 11}, "measured": ["Measured on LaAlO3 (R-3c): thermal conductivity 11.5 W/(m K) (295 K, dc heated bar).", "Measured on LaAlO3 (R-3c): thermal conductivity 0.32 W/(cm K) (single crystal, substrate at superconducting YBCO bolometer operating temperature).", "Measured on LaAlO3 (R-3c): thermal conductivity 9 W/(m K) (295 K)."], "ground_state": {"method": "r²SCAN", "program": "dft", "energy_above_hull_meV_per_atom": 50, "magnetic_order": "none"}, "notes_on_the_results": {"notes": ["The conductivity would be 4% higher without four-phonon scattering, and unchanged in the relaxation-time approximation.", "Our own correction for the longest sound waves, which phono3py's mesh samples poorly, gives 17% of the conductivity.", "The grains' walls are taken to scatter every phonon. The conductivity in grains includes 0.42 W/(m K) of tunnelling, which was calculated again with the walls' scattering added to the modes' widths. The values by axis within one grain include tunnelling.", "Tunnelling isn't calculated again for the mean values without four-phonon scattering and with one isotope of each element, but is held at 0.42 W/(m K).", "By the fitted force constants, the lowest optical mode at Γ is 83 cm⁻¹, moving the atoms mostly along a, with 96% of its kinetic energy on La (60% on La1 and 36% on La2); and the lowest mode of the waves that double the cell, at q = (0, 0, 1/2), is 59 cm⁻¹, moving the atoms mostly along a, with 78% of its kinetic energy on La (44% on La2 and 35% on La1) and 15% on O. A mode can be low because its atoms are heavy, so these shares needn't show which atom is held most loosely.", "A separate calculation of its harmonic spectrum, by frozen waves, found no imaginary mode at its own wavevectors.", "The remaining notes are on the crystal's structure and ground state.", "The crystal lies 50 meV per atom above another structure of this formula, a measured one (COD 1521190) in space group R-3c."]}, "run_times": {"this_property": ["Drawing of randomly displaced supercells: 2 s on 4 vCPUs (AMD EPYC).", "r²SCAN single point, 46 runs: from 8 s (90 atoms, 2 k-points) to 49 s (150 atoms, 6 k-points) on 16 vCPUs (AMD EPYC), summing to 14 min.", "r²SCAN single point, 6 runs (1 k-point): from 16 s (90 atoms) to 25 s (120 atoms) on 4 vCPUs (AMD EPYC), summing to 1.9 min.", "r²SCAN DFPT permittivity and Born charges with their ground state (30 atoms, 24 k-points, further k-points of its own for the field's response): 21 s on 16 vCPUs (AMD EPYC).", "phono3py and FourPhonon, phonon Boltzmann transport with three-phonon scattering and randomly sampled four-phonon processes, after a fit of force constants to given forces (30 atoms, 210 three-phonon q-points): 6.9 min on 16 vCPUs (AMD EPYC).", "Together these used 5.8 vCPU-hours."]}}